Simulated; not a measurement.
{"material": "amorphous Nb₅₈Zr₁₈Te₂₄ oxide", "family": "optical oxide films and glasses", "design": {"base": "Nb", "second": "Te", "second_percent": 24, "third": "Zr", "third_percent": 18, "fourth": null, "fourth_percent": 0}, "nominal_atomic_percent": {"Nb": 17.63, "O": 69.6, "Te": 7.29, "Zr": 5.47}, "method": "One cell of this glass, which learned potentials quenched from the melt and DFT then relaxed. One cell's values scatter about the glass's. Springs kept the hot anions from pairing. So fast a quench leaves more disorder than a real glass has, and the composition may really crystallise or unmix. VASP then calculated the cells in r²SCAN+rVV10 at one k-point, without spin. A cell counts as relaxed if no force is over 0.15 eV/Å. A learned potential proposes how the ions follow a strain or a field, and directions in which it slides are pinned. That can leave one cell's modulus a fifth too high. The moduli are Voigt's averages, an upper bound. Neighbours are counted within 1.32 times the cation's usual distance to its three nearest anions, and their means are over the cations. The mean bond length averages each kind of bond's median. The formation energy is from the elements' crystals and molecules, whose runs had their own cutoff and k-meshes, with no correction. The electrons' responses are plain r²SCAN's. The spectrum is of independent electrons on a finer mesh, with the empty bands raised by HSE06's shift. Tauc's line is fitted where α is 30,000 to 200,000 per cm, and no gap is given where it ends well below the cells' lowest transitions. The index is at 633 nm, from ε∞ in a finite field, with that spectrum's dispersion.", "check_against_measurements": {"summary": "Against measurements on dense films and bulk glasses of oxides and oxynitrides, this method's mean error, and its root-mean-square error in a change, were: density 1% low and 5% (45 cases); Young's modulus 18% low and 21% (29 cases); index 1% high and 3% (34 cases); dielectric constant κ 3% low and 37% (76 cases); Tauc gap 13% low and 23% (31 cases, and 1 with no value). Over amorphous materials of all sorts, they were 1% high and 2% for 50 bond lengths, and 1% high and 13% for 53 coordination numbers. No formation energy or thermal conductivity was compared.", "properties": {"density": {"bar": "met", "least_change_taken_as_resolved": "12%"}, "Young's modulus": {"bar": "missed, with an error in a change of 21% (23% among films), against a bar of 11% and 64% for predicting no change", "least_change_taken_as_resolved": "26%"}, "refractive index": {"bar": "missed, with an error in a change of 4.1% among films, against a bar of 3.5% and 19% for predicting no change", "least_change_taken_as_resolved": "7%"}, "dielectric constant κ": {"bar": "missed, with an error in a change of 37% (45% among films), against a bar of 15% and 90% for predicting no change", "least_change_taken_as_resolved": "57%"}, "Tauc gap": {"bar": "missed, with an error in a change of 23%, against a bar of 9% and 39% for predicting no change", "least_change_taken_as_resolved": "26%"}, "mean bond length": {"bar": "missed, with an error in a change of 2.7% among films, against a bar of 2% and 22% for predicting no change", "least_change_taken_as_resolved": "4%"}, "mean coordination number": {"bar": "missed, with an error in a change of 13% (15% among films), against a bar of 10% and 69% for predicting no change", "least_change_taken_as_resolved": "17%"}}}, "atoms_in_the_cell": {"Nb": 18, "O": 71, "Te": 8, "Zr": 5}, "density_g_per_cm3": 4.789, "youngs_modulus_gpa": 66.759, "mean_coordination": 5.194, "mean_bond_length_angstrom": 1.975, "formation_energy_ev_per_atom": -2.558, "static_dielectric_constant": 24.973, "refractive_index": 2.164, "tauc_gap_ev": 3.973, "bulk_modulus_gpa": 44.069, "shear_modulus_gpa": 26.756, "electronic_dielectric_constant": 4.441, "hse06_gap_between_levels_at_gamma_ev": 3.91, "failures": [], "structure_from_the_learned_potential": {"cubic_cell_side_angstrom": 11.407, "positions_angstrom": {"Nb": [[8.979, 11.313, 9.338], [2.915, 10.536, 0.652], [0.621, 10.091, 9.301], [7.308, 10.104, 6.911], [0.688, 8.976, 3.501], [5.968, 8.856, 1.386], [0.219, 6.169, 0.94], [9.355, 4.002, 6.991], [3.252, 2.359, 2.489], [3.651, 5.621, 11.214], [6.584, 3.552, 0.234], [6.08, 7.351, 4.812], [2.005, 2.606, 10.78], [6.527, 1.738, 6.957], [4.814, 8.791, 9.372], [10.675, 10.686, 5.926], [6.556, 2.915, 3.616], [10.979, 6.408, 5.114]], "O": [[1.753, 1.622, 3.222], [0.397, 6.331, 6.852], [10.456, 10.572, 10.261], [3.967, 10.569, 10.324], [3.116, 9.041, 8.49], [6.895, 10.362, 1.753], [8.286, 9.684, 8.462], [6.19, 2.881, 5.492], [5.635, 7.391, 8.383], [3.195, 6.114, 6.087], [1.562, 9.749, 10.87], [2.084, 6.063, 1.092], [8.019, 4.091, 3.708], [0.453, 3.123, 9.736], [10.644, 2.243, 3.27], [1.09, 7.082, 4.266], [9.756, 0.435, 1.349], [5.551, 10.151, 8.198], [9.418, 1.856, 9.54], [11.398, 6.134, 10.581], [7.273, 7.486, 1.324], [9.97, 4.631, 8.799], [10.857, 4.809, 4.185], [2.191, 6.454, 8.612], [3.124, 3.355, 0.818], [7.108, 8.477, 6.104], [2.378, 4.57, 10.193], [5.259, 4.645, 10.792], [3.977, 9.22, 1.338], [4.875, 4.692, 8.128], [4.595, 8.531, 5.627], [3.372, 10.985, 6.399], [8.437, 2.953, 1.183], [4.532, 6.06, 1.531], [11.291, 4.357, 1.349], [6.274, 0.086, 5.95], [7.894, 0.659, 7.781], [10.098, 7.837, 4.204], [9.284, 5.63, 6.217], [9.598, 6.096, 1.933], [0.185, 7.96, 1.927], [7.85, 11.244, 10.722], [0.285, 9.181, 5.654], [8.837, 10.475, 5.716], [7.317, 1.359, 3.108], [5.947, 8.89, 10.884], [10.944, 10.507, 3.644], [0.495, 8.499, 8.361], [4.655, 2.085, 3.608], [7.893, 4.124, 10.331], [9.62, 2.671, 5.591], [7.641, 3.372, 7.55], [5.936, 3.8, 2.007], [3.141, 1.691, 9.754], [2.461, 9.367, 4.152], [1.103, 1.32, 0.465], [7.71, 6.97, 3.891], [2.337, 3.823, 7.505], [1.663, 11.395, 8.537], [3.925, 7.224, 10.465], [0.275, 0.873, 5.597], [2.969, 4.25, 3.335], [5.596, 8.396, 3.282], [1.436, 10.363, 2.008], [4.989, 1.629, 7.896], [10.595, 10.902, 7.765], [6.31, 1.798, 0.057], [11.306, 3.644, 7.015], [6.364, 5.891, 6.235], [3.616, 0.707, 1.4], [5.084, 5.814, 4.136]], "Te": [[9.766, 3.506, 10.385], [0.106, 2.703, 5.116], [1.966, 7.713, 7.262], [4.051, 10.182, 4.862], [8.835, 7.737, 2.553], [3.46, 6.057, 3.106], [6.482, 5.715, 8.076], [3.778, 4.406, 6.483]], "Zr": [[0.125, 0.595, 2.188], [9.663, 3.921, 2.576], [3.68, 0.057, 8.442], [7.853, 0.733, 1.19], [0.892, 4.874, 8.584]]}}, "structure_relaxed_by_dft": {"cubic_cell_side_angstrom": 11.411, "positions_angstrom": {"Nb": [[8.99, 11.329, 9.34], [2.914, 10.543, 0.65], [0.604, 10.118, 9.279], [7.277, 10.078, 6.962], [0.687, 8.96, 3.506], [5.971, 8.846, 1.416], [0.216, 6.17, 0.937], [9.322, 4.007, 6.98], [3.237, 2.388, 2.482], [3.649, 5.599, 11.232], [6.616, 3.577, 0.236], [6.102, 7.341, 4.842], [2.017, 2.609, 10.78], [6.507, 1.702, 6.928], [4.79, 8.765, 9.419], [10.656, 10.675, 5.921], [6.585, 2.96, 3.606], [10.945, 6.438, 5.133]], "O": [[1.789, 1.582, 3.258], [0.398, 6.333, 6.855], [10.478, 10.629, 10.288], [3.993, 10.539, 10.306], [3.107, 9.046, 8.482], [6.931, 10.337, 1.789], [8.298, 9.683, 8.49], [6.184, 2.868, 5.474], [5.642, 7.381, 8.394], [3.168, 6.06, 6.019], [1.566, 9.803, 10.846], [2.079, 6.058, 1.076], [8.039, 4.132, 3.731], [0.469, 3.135, 9.732], [10.68, 2.262, 3.284], [1.08, 7.096, 4.294], [9.76, 0.45, 1.381], [5.559, 10.107, 8.185], [9.427, 1.885, 9.497], [11.389, 6.114, 10.583], [7.27, 7.464, 1.344], [9.978, 4.622, 8.783], [10.86, 4.845, 4.196], [2.209, 6.457, 8.583], [3.146, 3.391, 0.795], [7.115, 8.435, 6.148], [2.405, 4.561, 10.165], [5.288, 4.678, 10.788], [3.984, 9.239, 1.347], [4.822, 4.72, 8.1], [4.616, 8.538, 5.617], [3.367, 10.957, 6.375], [8.452, 2.974, 1.197], [4.52, 6.043, 1.55], [11.303, 4.36, 1.355], [6.265, 0.053, 5.937], [7.863, 0.646, 7.796], [10.106, 7.872, 4.172], [9.273, 5.655, 6.221], [9.605, 6.118, 1.939], [0.208, 7.975, 1.931], [7.868, 11.265, 10.738], [0.253, 9.147, 5.692], [8.826, 10.452, 5.75], [7.346, 1.383, 3.139], [5.94, 8.874, 10.911], [10.977, 10.529, 3.689], [0.498, 8.493, 8.366], [4.677, 2.101, 3.538], [7.927, 4.137, 10.327], [9.633, 2.716, 5.559], [7.636, 3.35, 7.533], [5.971, 3.86, 2.0], [3.13, 1.646, 9.765], [2.462, 9.356, 4.17], [1.066, 1.4, 0.498], [7.736, 7.012, 3.904], [2.329, 3.81, 7.466], [1.654, 11.405, 8.502], [3.917, 7.209, 10.453], [0.229, 0.898, 5.657], [2.962, 4.26, 3.328], [5.567, 8.343, 3.28], [1.449, 10.376, 2.003], [4.96, 1.616, 7.858], [10.58, 10.873, 7.778], [6.321, 1.818, 0.079], [11.29, 3.615, 7.019], [6.336, 5.874, 6.251], [3.578, 0.738, 1.343], [5.113, 5.775, 4.134]], "Te": [[9.789, 3.508, 10.365], [0.134, 2.716, 5.163], [1.948, 7.735, 7.266], [4.052, 10.172, 4.841], [8.834, 7.755, 2.535], [3.489, 6.06, 3.145], [6.444, 5.704, 8.097], [3.775, 4.38, 6.446]], "Zr": [[0.133, 0.612, 2.216], [9.693, 3.92, 2.594], [3.675, 0.028, 8.429], [7.852, 0.735, 1.211], [0.913, 4.863, 8.549]]}}, "run_times": ["melt and quench on the learned potential PET-MAD-S 1.6 (with VASP's single points, to correct its pressure), 6 runs (102 atoms): 3,679 to 7,915 s each on 4 vCPUs (AMD EPYC, Intel Xeon).", "r²SCAN+rVV10 relaxation in VASP, 6 runs (102 atoms): 294 to 1,904 s each on 16 vCPUs (AMD EPYC, Intel Xeon).", "r²SCAN response to a field in VASP, 4 runs (102 atoms): 1,929 to 4,924 s each on 16 vCPUs (AMD EPYC, Intel Xeon).", "r²SCAN response to a field in VASP (again, by damped steps, as the Born charges had missed their sum rule), 3 runs (102 atoms): 3,509 to 5,080 s each on 16 vCPUs (AMD EPYC, Intel Xeon).", "r²SCAN+rVV10 force constants in VASP, 4 runs (102 atoms): 624 to 707 s each on 16 vCPUs (AMD EPYC).", "r²SCAN+rVV10 elastic constants in VASP, 6 runs (102 atoms): 880 to 1,718 s each on 16 vCPUs (AMD EPYC, Intel Xeon).", "HSE06 levels in VASP, 4 runs (102 atoms): 225 to 382 s each on 16 vCPUs (AMD EPYC, Intel Xeon).", "r²SCAN optical spectrum in VASP, 4 runs (102 atoms): 577 to 1,021 s each on 16 vCPUs (AMD EPYC, Intel Xeon)."]}